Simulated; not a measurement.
{"formula": "La2MoO5", "space_group": "I4/m", "property": "surface energy and band edges", "of": {"face": "(2 1 1)", "termination": "4 O, with MoO at 0.20 Å beneath it as cut"}, "method": {"name": "r²SCAN+U (U = 2.7 eV on Mo) on a slab, with HSE06 for the band edges that are marked so", "program": "dft", "known_error": "Magnets with a gap are untested, and on ten faces of other crystals ionisation energies were on average 0.8 eV too low in r²SCAN and 0.4 eV off in HSE06, and up to 1.7 and 1.1 too low. No slab in those tests had a U."}, "notes": ["The slab was started in the crystal's magnetic order, and no other was tried at the face.", "The moments are sizes, for each element's outermost atoms, however deep those lie. Each is within a sphere whose radius is about 0.4 of its atom's shortest bond, so a change in that bond at the face changes the value by that alone.", "The cut breaks 11.0 La–O (2.42 to 2.60 Å) and 2.7 Mo–O (1.92 Å) bonds per nm², for the two new faces together.", "With a U, the d or f electrons at a face may have several states, and no other was sought.", "The slab is bare and stoichiometric. A learned potential (PET-OMat) chose its cut and starting positions, from which r²SCAN+U relaxed it, with its middle held. A reconstruction may have been missed.", "The remaining notes are on the crystal's structure and ground state.", "The gap in r²SCAN+U may be too narrow, but a U on Mo or W can also open a gap in a crystal that is really a metal.", "r²SCAN+U can choose the wrong magnetic order, or give one to a crystal that really has none.", "A U can give moments to a compound with one d electron that really has none, as it does the metal SrVO₃, and VO₂, whose ions really pair."], "caution": "Some of these results are doubtful; see the notes after them.", "values": {"surface_energy_J_per_m2": 0.73, "ionisation_energy_eV": 4.96, "electron_affinity_eV": 3.57, "ionisation_energy_hse06_eV": 5.22, "electron_affinity_hse06_eV": 3.58, "gap_at_face_eV": 1.4, "tensile_surface_stress_averaged_over_directions_N_per_m": 1.1, "outer_atoms_move_out_from_slab_middle_A": {"O": {"least": -0.3, "greatest": 0.44}}, "moment_within_spheres_of_topmost_atoms_μB": {"Mo": 0.39}, "their_moment_within_spheres_in_the_crystal_μB": {"Mo": 0.38}}, "structure": {"cell": {"a": 8.944, "c": 6.094}, "sites": [["La", "8h", 0.109, 0.321, 0], ["Mo", "4e", 0, 0, 0.2985], ["O", "4d", 0, 0.5, 0.25], ["O", "16i", 0.0936, 0.8122, 0.2342]], "relaxed_in": "r²SCAN+U (U = 2.7 eV on Mo)", "starting_structure": "a calculated one from the Open Quantum Materials Database", "slab": {"atoms": 96, "thickness_A": 20.1, "surface_cell": {"a": 7.02, "b": 10.82, "gamma": 73.6}}}, "ground_state": {"method": "r²SCAN+U", "program": "dft", "energy_above_hull_meV_per_atom": 97, "magnetic_order": "antiferromagnetic"}, "notes_on_the_results": {"notes": ["Those differ slightly, which adds to the error of any difference between the runs, and can by itself fail a check.", "The surface stress isn't converged with thickness: a thinner slab gives 0.9 N/m.", "Another cut of this face, which the learned potential puts about as low or lower, wasn't calculated to the end or failed a check.", "The remaining notes are on the crystal's structure and ground state.", "A U works against bonds between atoms of Mo or W, and favours moments in their place: in our tests with r²SCAN, it removed the pairs of MoO₂'s measured structure, and took the real La₂Mo₂O₇ from 9 to 67 meV per atom above the hull. This crystal has such bonds, so its energy above the hull is probably too high. Here such atoms have moments and lie near enough to bond, so those moments, the structure and any gap may be false."]}, "run_times": {"this_property": ["The learned potential PET-OMat, first guess at the structure, which DFT may not use (32 atoms): 9 s on 4 vCPUs (AMD EPYC).", "The learned potential PET-OMat, screening and relaxations of candidate slabs, 5 runs: from 9 s (at most 96 atoms) to 8.1 min (at most 200 atoms, 5 faces) on 16 vCPUs (AMD EPYC), summing to 21 min.", "r²SCAN+U relaxation in a fixed cell, 8 runs (spin-polarised, cell with vacuum): from 2.2 min (64 atoms, 6 k-points, 10 steps) to 5.7 min (96 atoms, 9 k-points, 9 steps) on 16 vCPUs (AMD EPYC), summing to 31 min.", "r²SCAN+U single point, 15 runs (spin-polarised): from 13 s (32 atoms, 3×3×3 k-mesh) to 4.4 min (96 atoms, 12 k-points, cell with vacuum) on 16 vCPUs (AMD EPYC), summing to 21 min.", "r²SCAN+U single point with band energies, 5 runs (spin-polarised): from 14 s (32 atoms, 18 k-points, bands at 1 k-point) to 9.9 min (96 atoms, 12 k-points, bands at 17 k-points, cell with vacuum) on 16 vCPUs (AMD EPYC), summing to 25 min.", "HSE06 single point with band energies (32 atoms, 18 k-points, bands at 6 k-points, spin-polarised): 98 s on 16 vCPUs (AMD EPYC).", "PBEsol+U single point (32 atoms, 6 k-points, spin-polarised): 15 s on 4 vCPUs (AMD EPYC).", "HSE06 single point (32 atoms, 18 k-points, spin-polarised): 13 min on 16 vCPUs (AMD EPYC).", "HSE06 single point, 4 runs (64 atoms, spin-polarised, cell with vacuum): from 3.4 min (4 k-points) to 10 min (6 k-points) on 16 vCPUs (AMD EPYC), summing to 21 min.", "r²SCAN+U relaxation in a fixed cell (64 atoms, 6 k-points, spin-polarised, cell with vacuum, 9 steps): 42 min on 16 vCPUs (AMD EPYC).", "r²SCAN+U relaxation in a fixed cell, with its SCF unconverged (192 atoms, 2 k-points, spin-polarised, cell with vacuum): 42 min on 32 vCPUs (Intel Xeon).", "r²SCAN+U relaxation in a fixed cell, out of memory, 2 runs (192 atoms, 2 k-points, spin-polarised, cell with vacuum): 40 to 57 s each on 32 vCPUs (AMD EPYC).", "Together these used 70 vCPU-hours.", "These runs were for 5 cuts of its faces together."]}}